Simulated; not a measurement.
{"film": "amorphous Ga–Zn oxide (Ga:Zn = 1:1)", "defect": "an oxygen vacancy", "method": "Plane-wave PAW DFT in VASP 6.6.1, with the potentials In_d, Ga_d_GW, Zn, O and H, at 450 eV, in a periodic amorphous cell of about 72 metal atoms, made self-consistent at the one k-point (¼, ¼, ¼). Each run begins with a rough one in PBEsol, which in a charged cell gives a BRMIX warning, as it starts from neutral atoms. Every run is a single point at a structure that r²SCAN relaxed in our DFT code, in a cell that a learned potential had quenched. A defect's structure is a minimum from a search about one site. It needn't be the lowest there, nor its charge the stable one. The cell has one defect for about 100 O, and a uniform background cancels any charge. Its O are matched to the perfect film's by the least movement, which also names any vacant site, and a distance from the defect is from the nearest of that site and its H. The O K edge is the absorption of X-rays by one O's 1s electron, in the dipole approximation, as the mean of three polarisations. The cell is made self-consistent, without spin, with a whole 1s electron or half of one taken from that O and from the cell, in the meta-GGA r²SCAN or LAK. With that density held, the empty levels are found at four special k-points. A line's energy is its level, plus the cost in total energy of the whole hole in the same functional, plus one constant for each method, which puts crystalline ZnO's highest peak at 537.6 eV, the median of seven published spectra, which span 1.1 eV. Lines are Gaussians, 1 eV wide at half height, and there are no vibrations or excitations of a second electron. Everything is for 528 to 548 eV. The edge is where the cross-section first reaches 0.25 Mb, the mean energy is weighted by it, and a peak is a maximum that stands out by 3% of the highest. An initial-state shift is the depth of r²SCAN's 1s level with no hole, less the mean in the perfect cell. For that, the levels of the half of the atoms that lie furthest from the defect are aligned with the perfect cell's. The O is the hydroxyl's, or at a vacancy the one within 4 Å whose level the vacancy changes most, up or down. It's compared with the O at the same site of the perfect film. A film's spectrum would be the mean over all its O. The initial-state shifts aren't corrected for the charged defect's periodic images or background. In, Ga and Zn count as bonded to O within 2.65, 2.35 and 2.5 Å, and to H within 2.45, 2.2 and 2.25, and H to O within 1.3.", "film's_making": "The film is modelled by 8 cubic, periodic and stoichiometric cells of 162 atoms, with no surface and no hydrogen of their own. A learned potential cooled each from a melt, at 10 K/ps from 1,900 to 700 K, at no pressure. r²SCAN relaxed the cells to zero pressure, though a cube keeps a shear stress of about 1 GPa, and aged them: it put a vacancy (neutral, and +2) or a proton at each O, or a hydride beside each metal atom, relaxed, undid that and relaxed again, and kept any form that was over 0.04 eV lower with no O–O or metal–metal bond. A wider search can still find lower ones. A sputtered or ALD film isn't made so, and its structure may differ.", "known_errors": "At three sites in r²SCAN with a whole hole, a 3×3×3 mesh in place of the four k-points changed the cross-section by 1% on average, and moved the edge and peaks by at most 0.1 eV, though a faint peak can come or go. No larger cell was tried, and no second code has repeated a spectrum.", "lab_check": "Six measured peaks of crystalline β-Ga₂O₃, In₂O₃ and Mg(OH)₂ were compared with our nearest ones. On the scale that we had fixed beforehand, from the highest peaks of ZnO and MgO, r²SCAN's with a whole hole were 1.0 eV off on average, or 30% of the peaks' spacing, which misses our bar of 15%. That matched different peaks of MgO, so after seeing the spectra we set the scale here on ZnO alone. On it the miss is 0.5 eV (15%) with a whole hole in either functional, which is no fresh test. Half a hole does as well on the oxides, but gives no separate first peak in the hydroxide. The heights weren't checked, and we found no measured spectrum of a film like these or of a defect.", "series": "O K edges: oxygen vacancies in amorphous Ga–Zn oxide (Ga:Zn = 1:1)", "cell": {"name": "cell 8, site 152", "atoms_with_no_defect": "Ga36 Zn36 O90", "side_Å": 12.65, "film's_density_g/cm³": 5.17}, "charge": "+2", "metals_about_the_vacant_site_in_the_perfect_film": "Ga2Zn2", "atoms_within_4_Å_of_the_defect_or_described_below,_by_their_numbers_in_this_cell,_xyz_in_Å": "the vacant site: 0.00 0.00 0.00; Ga 8: -1.53 -1.52 0.16; O 121: -1.43 -0.40 1.61; O 118: 1.49 1.74 -0.07; Zn 45: -0.36 2.36 -0.02; Zn 64: 1.52 -1.87 -0.54; Ga 13: 1.91 0.84 1.49; O 154: 2.09 -1.02 1.15; O 143: -0.20 -2.57 -0.49; O 116: -2.60 -0.91 -1.27; O 82: 0.70 1.21 2.78; O 73: -1.16 2.20 -1.88; O 117: 2.23 -0.96 -2.09; Ga 19: -0.39 -0.26 3.17; O 120: -1.98 2.59 0.88; Ga 2: 2.62 1.99 -1.58; Zn 63: -3.17 0.21 2.20; Zn 59: -1.96 -0.93 -3.23; O 135: 1.62 1.84 -3.09; O 89: -2.62 -2.97 0.58", "O": "atom 143", "is": "the most changed O within 4 Å", "neighbours_(and_how_many_O_each_metal_has)": "Ga at 1.81 Å (4 O), Zn at 1.87 Å (4 O), Zn at 2.07 Å (5 O)", "from_the_defect_Å": 2.63, "in_the_perfect_film": "Zn at 1.86 Å (5 O), Ga at 1.88 Å (5 O), Zn at 1.94 Å (5 O)", "moved_from_there_Å": 0.14, "initial-state_shift_in_r²SCAN_eV": -0.3, "of_which_the_change_from_the_perfect_film_eV": 0.74, "absorption_in_the_perfect_film": {"cross-section_in_Mb_at_every_0.5_eV_from_528_eV": {"r²SCAN, whole hole": "0.00 0.00 0.00 0.00 0.00 0.01 0.04 0.11 0.22 0.32 0.42 0.58 0.80 1.03 1.10 1.05 0.98 0.94 0.87 0.80 0.68 0.55 0.50 0.53 0.53 0.52 0.50 0.48 0.44 0.40 0.40 0.41 0.38 0.36 0.39 0.43 0.44 0.45 0.43 0.39 0.39", "r²SCAN, half a hole": "0.00 0.00 0.00 0.00 0.02 0.04 0.09 0.16 0.22 0.27 0.36 0.49 0.69 0.91 0.99 1.03 1.11 1.11 1.09 1.05 0.86 0.70 0.67 0.67 0.70 0.67 0.63 0.61 0.55 0.51 0.50 0.46 0.44 0.47 0.49 0.48 0.50 0.50 0.46 0.45 0.45", "LAK, whole hole": "0.00 0.00 0.00 0.00 0.00 0.02 0.05 0.13 0.23 0.33 0.45 0.64 0.83 1.01 1.06 1.00 0.95 0.90 0.82 0.74 0.64 0.53 0.49 0.50 0.50 0.49 0.48 0.46 0.43 0.39 0.39 0.41 0.37 0.35 0.39 0.43 0.43 0.43 0.41 0.39 0.38"}, "peaks_in_eV_(and_Mb)": {"r²SCAN, whole hole": "534.9 (1.10), 546.5 (0.45)", "r²SCAN, half a hole": "536.2 (1.12), 546.2 (0.51)", "LAK, whole hole": "534.9 (1.06), 546.5 (0.43)"}, "edge_eV": {"r²SCAN, whole hole": 532.14, "r²SCAN, half a hole": 532.3, "LAK, whole hole": 532.07}, "mean_energy_eV": {"r²SCAN, whole hole": 538.86, "r²SCAN, half a hole": 539.16, "LAK, whole hole": 538.81}}, "absorption_with_the_defect": {"cross-section_in_Mb_at_every_0.5_eV_from_528_eV": {"r²SCAN, whole hole": "0.00 0.00 0.00 0.00 0.00 0.03 0.11 0.23 0.39 0.51 0.54 0.60 0.73 0.94 1.02 0.93 0.90 0.92 0.88 0.82 0.74 0.61 0.48 0.42 0.41 0.43 0.46 0.48 0.46 0.42 0.42 0.44 0.43 0.38 0.34 0.38 0.43 0.42 0.38 0.35 0.33", "r²SCAN, half a hole": "0.00 0.00 0.00 0.00 0.01 0.04 0.10 0.22 0.38 0.47 0.52 0.59 0.69 0.85 0.94 0.95 1.02 1.11 1.10 1.08 0.98 0.77 0.61 0.55 0.54 0.57 0.59 0.61 0.58 0.54 0.55 0.55 0.50 0.42 0.43 0.48 0.48 0.44 0.41 0.39 0.36", "LAK, whole hole": "0.00 0.00 0.00 0.00 0.01 0.05 0.16 0.27 0.40 0.48 0.54 0.63 0.77 0.96 0.98 0.87 0.85 0.87 0.84 0.78 0.70 0.58 0.47 0.41 0.40 0.41 0.45 0.47 0.44 0.39 0.40 0.42 0.42 0.38 0.35 0.39 0.43 0.40 0.36 0.33 0.32"}, "peaks_in_eV_(and_Mb)": {"r²SCAN, whole hole": "534.9 (1.02), 541.5 (0.48), 546.1 (0.43)", "r²SCAN, half a hole": "536.6 (1.12), 541.4 (0.61), 545.7 (0.49)", "LAK, whole hole": "534.8 (0.99), 541.4 (0.47), 543.7 (0.43), 546.0 (0.43)"}, "edge_eV": {"r²SCAN, whole hole": 531.56, "r²SCAN, half a hole": 531.59, "LAK, whole hole": 531.4}, "mean_energy_eV": {"r²SCAN, whole hole": 538.6, "r²SCAN, half a hole": 538.91, "LAK, whole hole": 538.52}}, "change_from_the_perfect_film_eV": {"edge": {"r²SCAN, whole hole": -0.58, "r²SCAN, half a hole": -0.71, "LAK, whole hole": -0.67}, "mean energy": {"r²SCAN, whole hole": -0.26, "r²SCAN, half a hole": -0.25, "LAK, whole hole": -0.28}}, "run_times": ["r²SCAN ground state, with core levels and field gradients, in VASP, 2 runs (161 to 162 atoms): 551 to 603 s each on 16 vCPUs (AMD EPYC).", "r²SCAN single point with a core hole, and its absorption at that density, in VASP, 2 runs (161 to 162 atoms): 1,233 to 1,528 s each on 16 vCPUs (AMD EPYC, Intel Xeon).", "r²SCAN single point with half a core hole, and its absorption at that density, in VASP, 2 runs (161 to 162 atoms): 1,576 to 1,691 s each on 16 vCPUs (AMD EPYC, Intel Xeon).", "LAK single point with a core hole, and its absorption at that density, in VASP, 2 runs (161 to 162 atoms): 1,433 to 1,878 s each on 16 vCPUs (AMD EPYC, Intel Xeon).", "LAK ground state, with core levels and field gradients, in VASP, 2 runs (161 to 162 atoms): 419 to 718 s each on 16 vCPUs (AMD EPYC, Intel Xeon)."]}